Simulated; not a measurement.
{"formula": "PbTe", "space_group": "Fm-3m", "property": "point defect", "of": {"defect": "F on Te's site"}, "method": {"name": "r²SCAN+rVV10 supercell at one k-point, searched from several starting structures in PBEsol, corrected for its size, and set against HSE06's band edges", "program": "VASP 6.6.1, with our DFT code for the band edges and the permittivity, and pydefect 0.10.1 for the correction", "known_error": "Twenty donors' levels were 0.15 eV from measured ones on average, but the seven deeper than 0.1 eV were 0.4 off and the worst 1.4; formation energies were 0.5 eV off for Schottky and Frenkel pairs, nearly all in halides, and a like calculation of neutral oxygen vacancies was 0.8 eV off."}, "notes": ["Charges from +1 to −1 were calculated, in a supercell of 54 atoms whose images lie 13.8 Å apart. There, at one mean-value k-point, away from Γ, VASP relaxed ten defect structures with PBEsol, and then, with r²SCAN+rVV10, the best at each charge that the defect held. A relaxation stops, often at its first step in the second functional, once it is predicted to gain under 4 meV more in the first or 8 meV in the second, and that gain is counted. One that runs out of steps may have up to 50 meV left. The size correction (after Kumagai and Oba) uses a static permittivity of over 200.", "F₂ is taken as no richer than at 1000 K and 1 bar, and all else is at 0 K.", "Only the nearest neighbours are listed, so longer bonds may be left out.", "The remaining notes are on the crystal's structure and ground state.", "The ground state's two gaps alone don't show whether spin–orbit coupling has inverted the bands.", "Without spin–orbit coupling, the gap in r²SCAN+rVV10 of a compound of Pb, Bi or Po can be far wider than the real one, as it is in PbTe and Bi₂Te₃.", "With spin–orbit coupling a gap in r²SCAN+rVV10 is usually too narrow, unless the bands are inverted, so it needn't be nearer the real one than the gap without."], "caution": "The crystal's structure or ground state is in some doubt; see the notes after the results.", "structure": {"cell": {"a": 6.491}, "sites": [["Pb", "4a", 0, 0, 0], ["Te", "4b", 0.5, 0.5, 0.5]], "relaxed_in": "r²SCAN+rVV10", "starting_structure": "a calculated one from the Materials Project"}, "values": {"host_band_gap_eV": 1.15, "stable_charges": [1, -1], "transition_levels": [{"charges": "+1/-1", "above_valence_band_eV": 0.91, "below_conduction_band_eV": 0.23}], "formation_energy_with_fermi_level_at_valence_band_top_eV": {"+1": 0.36, "-1": 2.19}, "formation_energy_with_fermi_level_in_mid_gap_eV": 0.94, "growth_for_these_energies": {"favours_the_defect": "most", "chemical_potentials_from_elements_at_0_K_eV": {"F": -3.89, "Te": -0.98}, "in_equilibrium_with": ["elemental Pb", "solid PbF₂ from the Materials Project"]}}, "ground_state": {"method": "r²SCAN+rVV10", "program": "our DFT code", "energy_above_hull_meV_per_atom": 0, "magnetic_order": "none"}, "notes_on_the_results": {"notes": ["Aligned by the mean electrostatic potential, HSE06's valence-band top lies 0.13 eV below r²SCAN+rVV10's, and its conduction-band bottom level with r²SCAN+rVV10's, whose gap is 1.02 eV with the supercell's settings. These values leave out spin–orbit coupling, which narrows the ground state's gap by 0.93 eV. Unless it is said below, a deep level stays put while those edges move, so its depth changes by that edge's shift.", "The level (+1/−1) takes more than one electron at once (negative U), and there the charge 0 lies 0.23 eV higher by a hydrogen-like estimate.", "At a charge of +1, it has 3 Pb at 2.42 to 2.85 Å, where Te had 6 Pb at 3.25 Å (of which 3 Pb are now 4.19 to 4.26 Å away), and lies 1.1 Å off the site. At a charge of −1, it has 3 Pb at 2.45 to 2.57 Å, where Te had 6 Pb at 3.25 Å (of which 3 Pb are now 3.82 to 4.05 Å away), and lies 1.3 Å off the site, and one Pb atom has moved 0.9 Å towards the defect's site.", "The remaining notes are on the crystal's structure and ground state.", "The crystal's relaxation moved far from the starting structure.", "The crystal's relaxation began in space group Pnma with 8 atoms in the primitive cell, and ended within 0.03 Å of the higher symmetry of space group Fm-3m."]}, "run_times": {"this_property": ["Our DFT code, r²SCAN single point, 2 runs (2 atoms): 3 s (8×8×8 k-mesh) and 6 s (5×5×5 k-mesh) on 4 vCPUs (Intel Xeon).", "Our DFT code, r²SCAN single point with band energies, 3 runs (2 atoms): from 3 s (5×5×5 k-mesh, bands at 47 k-points) to 6 s (5×5×5 k-mesh, bands at 13 k-points) on 4 vCPUs, summing to 13 s.", "Our DFT code, HSE06 single point with band energies (2 atoms, 6×6×6 k-mesh, bands at 1 k-point): 8 s on 16 vCPUs (AMD EPYC).", "Our DFT code, r²SCAN DFPT Γ-point phonons, permittivity and Born charges with their ground state (2 atoms, 7×7×7 k-mesh, 11×11×11 k-mesh for the density and further k-points of its own for the field's response): 46 s on 4 vCPUs (AMD EPYC).", "Our DFT code, r²SCAN DFPT Γ-point phonons with their ground state (2 atoms, 11×11×11 k-mesh): 12 s on 4 vCPUs (AMD EPYC).", "pydefect, finite-size charge corrections, 9 runs: 2 to 3 s each on 4 vCPUs (AMD EPYC), summing to 24 s.", "Its runs, timed or not, include those on the perfect crystal, and any on an element, but not those behind its hull of competing phases."]}}